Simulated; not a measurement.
{"formula": "ScZr2Ru", "space_group": "Immm", "property": "Mössbauer parameters", "of": {"nucleus": "99Ru"}, "method": {"name": "r²SCAN", "program": "dft", "known_error": "In our tests its isomer shifts missed 11 measured ones by 0.06 mm/s on average, of a range of 1.9."}, "notes": ["The parameters are for atoms at rest. Velocities are for the γ ray of 89.4 keV. The coupling is eQVzz, for the excited level's tabulated quadrupole moment Q of +231 mb (Stone, IAEA, INDC(NDS)-0833, 2021).", "The isomer shift is against Ru metal, from the density at the nucleus by a straight line that is fitted to the measured shifts of 11 sites. Four of those are complex ions, which we calculated in salts of our own choice. We haven't compared this nucleus's calculated couplings with measured ones."], "values": {"sites": {"Ru": {"isomer_shift_mm_per_s": 0.04, "quadrupole_coupling_mm_per_s": -0.61, "Vzz_1e21_V_per_m2": -7.9, "asymmetry": 0.72, "Vzz_axis": "along b"}}}, "structure": {"cell": {"a": 3.352, "b": 4.926, "c": 9.866}, "sites": [["Sc", "2a", 0, 0, 0], ["Zr", "4j", 0.5, 0, 0.289], ["Ru", "2c", 0.5, 0.5, 0]], "relaxed_in": "r²SCAN", "starting_structure": "a calculated one from the Alexandria database"}, "ground_state": {"method": "r²SCAN", "program": "dft", "energy_above_hull_meV_per_atom": 19, "magnetic_order": "none"}, "notes_on_the_results": {"notes": ["By Löwdin's projections, Ru's d orbitals hold 7.49 electrons, and dxy + dx²−y² − (dxz + dyz)/2 − dz² is −0.07, with z along the axis of Vzz. These counts move charge from anions to cations, so they compare only between sites with like neighbours, and to about 0.03 electron. A positive imbalance makes Vzz more positive, but uneven p orbitals, which aren't counted, often outweigh it."]}, "run_times": {"this_property": ["r²SCAN single point with electric field gradients, 2 runs (4 atoms): 14 s (5,184 k-points) and 22 s (12,288 k-points) on 16 vCPUs (Intel Xeon).", "r²SCAN single point (4 atoms, 2,560 k-points): 21 s on 4 vCPUs (Intel Xeon).", "Together these used 11 vCPU-minutes."]}}